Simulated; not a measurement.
{"formula": "In2Se", "space_group": "P6_3/mmc", "property": "Bader charges", "method": {"name": "r²SCAN+rVV10, with Bader's analysis of the density", "program": "our DFT code", "known_error": "In our tests on over 100 crystals, our DFT code's and VASP's mean charges of an element differed by 0.01 e in the median, and by about 0.3 e at most, in perchlorates, where our DFT code's match a calculation with all the electrons."}, "notes": ["A Bader charge is not an oxidation state: in a salt it's usually smaller, and in an alloy it also counts how the atoms share the space.", "Our own script averages the atoms' charges, and gives any maximum of the density on a bond between two like atoms of a non-metal or metalloid to those atoms.", "Electrons between the atoms, as in an electride, count as an atom's unless the density has a maximum there."], "caution": "The crystal's structure or ground state is in some doubt; see the notes after the results.", "values": {"mean_charges_e": {"In": 0.47, "Se": -0.93}, "mean_basin_volumes_Å3": {"In": 25.6, "Se": 31.1}}, "structure": {"cell": {"a": 4.132, "c": 11.139}, "sites": [["In", "4f", "1/3", "2/3", 0.0925], ["Se", "2b", 0, 0, 0.25]], "relaxed_in": "r²SCAN+rVV10", "starting_structure": "a calculated one from the Alexandria database"}, "ground_state": {"method": "r²SCAN+rVV10", "program": "our DFT code", "energy_above_hull_meV_per_atom": 74, "magnetic_order": "none"}, "notes_on_the_results": {"notes": ["The remaining notes are on the crystal's structure and ground state.", "Another structure of this formula, one from Alexandria in space group P-3m1, lies 25 meV per atom below the crystal."]}, "run_times": {"this_property": ["Our DFT code, r²SCAN+rVV10 single point with Bader charges (6 atoms, 720 k-points): 13 s on 4 vCPUs (AMD EPYC)."]}}